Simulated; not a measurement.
{"molecule": "Pt(OH)(hfac)", "what": "How (hexafluoroacetylacetonato)(hydroxo)platinum ionises, takes up an electron and breaks into ions, in the gas", "formula": "C5H2F6O3Pt", "ligands": {"OH": "hydroxo", "hfac": "hexafluoroacetylacetonato"}, "about": "Each species is calculated as one molecule in vacuum, in its lowest form found. Molecules are chosen to fill series, and some have never been made.", "series": ["The ions of M(OH)(hfac), in the gas", "The ions of Pt(OH)X, in the gas", "Ions by the loss of OH from M(OH)(hfac), in the gas", "Ions by the loss of OH from Pt(OH)X, in the gas", "Ions by the loss of hfac from M(OH)(hfac), in the gas", "Ions by the loss of X from Pt(OH)X, in the gas"], "method": {"program": "PySCF 2.15.1, with density fitting. Our own code converges most of its orbitals, by direct minimisation, moves the atoms, and does some of its sums in a faster order.", "structures": "Relaxed in ωB97X-D3(BJ) and def2-TZVP (def2-SVP on C and H past 12 atoms), with core potentials beyond Kr, and with diffuse s and p functions for an anion. Differences of its forces gave the harmonic vibrations. Hirshfeld's charges and spins rest on spherical, spin-restricted Hartree–Fock atoms in their ground configurations, with fractional fillings.", "search": "A neutral's shapes, conformers and spins were searched with the learned potential OrbMol-v2, and then with DFT. Each ion was relaxed in its likely spins, first in def2-SVP, from the neutral's structure, from forms that the potential proposed and, with up to 8 atoms, from stretched and bent ones. It's the lowest form that any start reached, even if its bonds changed. Other isomers weren't searched for, and may lie lower.", "energies": "Differences of single points on those structures, with all electrons and scalar relativity (X2C), in x2c-TZVPPall with diffuse s, p and d functions (on H, x2c-TZVPall with a diffuse s). Each electronic state is the lowest found in ωB97X-D3(BJ), and the other methods start from it. Open shells are unrestricted, and so is a singlet where that was found to lower it. The main method is ωB97M-V, whose VV10 term is added after convergence, and B2GP-PLYP is a double hybrid. Each species has the spin that is lowest in ωB97M-V, unless all three other functionals put another lower. PBE0, and r²SCAN more so, tend to spread a hole or an extra electron too widely, which makes such ions too stable. An anion counts only if it holds its electron, in ωB97M-V and at its own structure, since the energy of one that doesn't depends on the basis.", "shared_terms": "Every method's value includes the same spin–orbit shift, from two-component X2C with Boettger's screening, in a split-valence basis, with 30% exact and 70% non-collinear Slater exchange, whose spin part is scaled where a transition metal's spin would otherwise change. In tests that scaling itself lowered a state by up to 0.14 eV (2% of an ionisation energy), and which states had it isn't recorded. The shift can also miss much of a degenerate level's lowering, which matters most in small radicals of heavy metals. Adiabatic values and thresholds are for 0 K, with the same unscaled zero-point energies. Vertical ones have none. An affinity is positive where the anion lies below the neutral.", "neutrals_whose_search_was_refined_in_PBE0-D3(BJ)_in_dft": ["Pt(OH)(hfac)", "Pt(hfac)", "OH", "hfac"]}, "checks_against_measurements": ["On 24 measured vertical ionisation energies of transition metals' compounds (d⁰ and d¹⁰ halides and oxides, metallocenes and two carbonyls), ωB97M-V is off by a mean of 0.22 eV (2.3%), which passes the limit of 5% that was set beforehand, as do its trends. It had no case like this one, so this counts as unchecked.", "On 23 measured adiabatic ionisation energies of transition metals' compounds (small oxides, carbonyls, Cp compounds and three monofluorides), ωB97M-V is off by a mean of 0.22 eV (2.9%), which passes the limit of 5% that was set beforehand, as do its trends. It had no case like this one, so this counts as unchecked.", "On 36 measured adiabatic electron affinities of transition metals' compounds (mostly oxides and carbonyls, with only two halides), ωB97M-V is off by a mean of 0.20 eV (9.8%), which passes the limit of 12% that was set beforehand, as do its trends. It had no case like this one, so this counts as unchecked.", "On 14 measured vertical detachment energies (two thirds of them of metal halides' closed-shell anions), ωB97M-V is off by a mean of 0.13 eV (2.7%), but that is too few to judge. It gave no value for 1 more. Its mean signed error is -2.0%, and its largest is 0.22 eV. Its differences between related molecules are 17% off, and 5 of the 5 that are clearly not zero have the right sign. The other methods' mean errors are PBE0-D3(BJ) 11.1% on 14, r²SCAN-D4 15.0% on 14, B2GP-PLYP-D3(BJ) 5.4% on 14, CCSD(T) 1.2% on 14.", "On 16 measured thresholds of dissociative ionisation (of halomethanes, three hydrides and three carbonyls), ωB97M-V is off by a mean of 0.25 eV (2.1%), which passes the limit of 3% that was set beforehand, as do its trends. It had no case like this one, so this counts as unchecked.", "Vertical affinities and the other thresholds have no check of their own."], "check_of_the_search": "120 of these molecules, of up to 25 atoms, were drawn at random and calculated again from other starts, with twice the search. Of 63 main-group ones, 59 kept their ionisation energies and adiabatic affinity within 0.05 eV (about 0.5% of an ionisation energy), and in 1 a value changed by over 0.2 eV or only one search found the ion. Of 57 with a transition metal, 54 kept their ionisation energies and adiabatic affinity within 0.05 eV (about 0.5% of an ionisation energy), and in none a value changed by over 0.2 eV or only one search found the ion.", "check_in_a_second_code": "Psi4 1.11 repeated ωB97M-V's single points for 56 small molecules drawn at random, from its own first guess and with no search for the electronic state. Of 99 adiabatic ionisation energies and affinities, 88 agree within 0.02 eV (about 0.2% of an ionisation energy, or 1% of an affinity), and 9 differ by over 0.1 eV. In 8 of those Psi4's total energies are the higher, as they would be if it stopped in a higher state. The median difference is 0.3 meV. ", "doubts": ["Some of these results are doubtful; see the notes after them."], "ionisation": {"vertical_ionisation_energy": {"eV": {"ωB97M-V": 9.27, "PBE0-D3(BJ)": 9.06, "r²SCAN-D4": 8.84, "B2GP-PLYP-D3(BJ)": 9.44}, "agreement": "They agree on its sign, and span 0.60 eV (6% of ωB97M-V's).", "of_which_eV": {"spin–orbit": -0.05}}, "adiabatic_ionisation_energy": {"eV": {"ωB97M-V": 8.82, "PBE0-D3(BJ)": 8.61, "r²SCAN-D4": 8.47, "B2GP-PLYP-D3(BJ)": 8.81}, "agreement": "They agree on its sign, and span 0.35 eV (4% of ωB97M-V's).", "of_which_eV": {"zero-point": 0.0, "spin–orbit": 0.0}}, "the_ion's_relaxation_from_the_neutral's_structure_in_ωB97M-V_eV": -0.5, "the_orbital_that_is_emptied_in_ωB97M-V": {"percent_on": {"Pt 5d": 48, "O 2p": 41, "Pt 6s": 6}, "rms_radius_Å": 1.5, "without_that_electron_it_is_a": "doublet"}}, "attachment": {"vertical_electron_affinity": {"eV": {"ωB97M-V": 1.93, "PBE0-D3(BJ)": 2.01, "r²SCAN-D4": 2.08, "B2GP-PLYP-D3(BJ)": 2.14}, "agreement": "They agree on its sign, and span 0.21 eV (11% of ωB97M-V's).", "of_which_eV": {"spin–orbit": -0.07}}, "adiabatic_electron_affinity": {"eV": {"ωB97M-V": 2.6, "PBE0-D3(BJ)": 2.5, "r²SCAN-D4": 2.53, "B2GP-PLYP-D3(BJ)": 2.62}, "agreement": "They agree on its sign, and span 0.12 eV (5% of ωB97M-V's).", "of_which_eV": {"zero-point": 0.08, "spin–orbit": -0.04}}, "anion's_vertical_detachment_energy": {"eV": {"ωB97M-V": 3.23, "PBE0-D3(BJ)": 3.19, "r²SCAN-D4": 3.14, "B2GP-PLYP-D3(BJ)": 3.48}, "agreement": "They agree on its sign, and span 0.34 eV (11% of ωB97M-V's).", "of_which_eV": {"spin–orbit": -0.19}}, "the_ion's_relaxation_from_the_neutral's_structure_in_ωB97M-V_eV": -0.57, "the_extra_electron's_orbital_in_the_relaxed_anion_in_ωB97M-V": {"percent_on": {"Pt 5d": 49, "Pt 6s": 31, "O 2p": 15}, "rms_radius_Å": 1.6, "note": "One of the two states is a broken-symmetry singlet, which can make this orbital too local.", "without_that_electron_it_is_a": "singlet"}}, "breaking": {"a_threshold_is": "The least energy that an electron has to bring, for two parts at rest in their lowest forms. An ion can appear later than that, since no barrier or rate of breaking is calculated, and attachment happens only at the molecule's resonances, which aren't calculated either. A negative threshold means that the step gives out energy. To break a bond into neutrals or an ion pair, an electron usually has to excite the molecule first, which can take several eV more than the energy given. Only the breaks that are listed were calculated, and another, such as one within a ligand or the loss of H2 or HX, may need less.", "breaks": [{"parts": [{"species": "Pt(hfac)", "name": "(hexafluoroacetylacetonato)platinum", "spins": {"Pt(hfac)": "doublet", "Pt(hfac)⁺": "singlet", "Pt(hfac)⁻": "triplet"}, "in_ωB97M-V_eV": {"adiabatic ionisation energy": 8.22, "adiabatic electron affinity": 1.94}}, {"species": "OH", "name": "hydroxyl radical", "spins": {"OH": "doublet", "OH⁺": "triplet", "OH⁻": "singlet"}, "in_ωB97M-V_eV": {"adiabatic ionisation energy": 12.98, "adiabatic electron affinity": 1.7}}], "thresholds": [{"bond dissociation energy at 0 K": "Pt(OH)(hfac) → Pt(hfac) + OH", "eV": {"ωB97M-V": 3.38, "PBE0-D3(BJ)": 3.43, "r²SCAN-D4": 3.66, "B2GP-PLYP-D3(BJ)": 3.45}, "agreement": "They agree on its sign, and span 0.28 eV (8% of ωB97M-V's).", "of_which_eV": {"zero-point": -0.17, "spin–orbit": 0.13}}, {"dissociative ionisation": "e⁻ + Pt(OH)(hfac) → Pt(hfac)⁺ + OH + 2 e⁻", "eV": {"ωB97M-V": 11.59, "PBE0-D3(BJ)": 11.51, "r²SCAN-D4": 11.6, "B2GP-PLYP-D3(BJ)": 11.63}, "agreement": "They agree on its sign, and span 0.12 eV (1% of ωB97M-V's).", "of_which_eV": {"zero-point": -0.14, "spin–orbit": 0.02}, "dissociation_energy_of_Pt(OH)(hfac)⁺_into_these_in_ωB97M-V_eV": 2.77}, {"dissociative ionisation": "e⁻ + Pt(OH)(hfac) → Pt(hfac) + OH⁺ + 2 e⁻", "eV": {"ωB97M-V": 16.35, "PBE0-D3(BJ)": 16.39, "r²SCAN-D4": 16.65, "B2GP-PLYP-D3(BJ)": 16.38}, "agreement": "They agree on its sign, and span 0.30 eV (2% of ωB97M-V's).", "of_which_eV": {"zero-point": -0.21, "spin–orbit": 0.13}, "dissociation_energy_of_Pt(OH)(hfac)⁺_into_these_in_ωB97M-V_eV": 7.53}, {"dissociative attachment": "e⁻ + Pt(OH)(hfac) → Pt(hfac)⁻ + OH", "eV": {"ωB97M-V": 1.44, "PBE0-D3(BJ)": 1.42, "r²SCAN-D4": 1.44, "B2GP-PLYP-D3(BJ)": 1.38}, "agreement": "They agree on its sign, and span 0.06 eV (4% of ωB97M-V's).", "of_which_eV": {"zero-point": -0.21, "spin–orbit": 0.06}, "dissociation_energy_of_Pt(OH)(hfac)⁻_into_these_in_ωB97M-V_eV": 4.03}, {"dissociative attachment": "e⁻ + Pt(OH)(hfac) → Pt(hfac) + OH⁻", "eV": {"ωB97M-V": 1.67, "PBE0-D3(BJ)": 1.85, "r²SCAN-D4": 2.05, "B2GP-PLYP-D3(BJ)": 1.71}, "agreement": "They agree on its sign, and span 0.38 eV (23% of ωB97M-V's).", "of_which_eV": {"zero-point": -0.17, "spin–orbit": 0.13}, "dissociation_energy_of_Pt(OH)(hfac)⁻_into_these_in_ωB97M-V_eV": 4.27}, {"ion pair": "e⁻ + Pt(OH)(hfac) → Pt(hfac)⁺ + OH⁻ + e⁻", "eV": {"ωB97M-V": 9.89, "PBE0-D3(BJ)": 9.93, "r²SCAN-D4": 9.99, "B2GP-PLYP-D3(BJ)": 9.89}, "agreement": "They agree on its sign, and span 0.10 eV (1% of ωB97M-V's).", "of_which_eV": {"zero-point": -0.14, "spin–orbit": 0.02}}]}, {"parts": [{"species": "Pt(OH)", "name": "hydroxoplatinum", "spins": {"Pt(OH)": "doublet", "Pt(OH)⁺": "triplet", "Pt(OH)⁻": "singlet"}, "in_ωB97M-V_eV": {"adiabatic ionisation energy": 9.07, "adiabatic electron affinity": 1.7}}, {"species": "hfac", "name": "the neutral radical of the hexafluoroacetylacetonato ligand", "spins": {"hfac": "doublet", "hfac⁺": "singlet", "hfac⁻": "singlet"}, "in_ωB97M-V_eV": {"adiabatic ionisation energy, to hfac⁺ (rearranged)": 9.98, "adiabatic electron affinity": 4.0}, "notes": ["hfac⁺ has 1 new C–O contact at a bonding distance (1.57 Å).", "In the search's def2-SVP, the lowest form with the neutral's bonds is a triplet 0.9 eV higher, which may not be a minimum.", "In ωB97M-V the form found of hfac⁺ lies 0.07 eV above CF3C(O)CHCO and CF3⁺, so it's at best metastable, and a loose complex of those would be lower."]}], "thresholds": [{"bond dissociation energy at 0 K": "Pt(OH)(hfac) → Pt(OH) + hfac", "eV": {"ωB97M-V": 3.53, "PBE0-D3(BJ)": 3.59, "r²SCAN-D4": 3.71, "B2GP-PLYP-D3(BJ)": 3.75}, "agreement": "They agree on its sign, and span 0.22 eV (6% of ωB97M-V's).", "of_which_eV": {"zero-point": -0.16, "spin–orbit": -0.07}}, {"dissociative ionisation": "e⁻ + Pt(OH)(hfac) → Pt(OH)⁺ + hfac + 2 e⁻", "eV": {"ωB97M-V": 12.6, "PBE0-D3(BJ)": 12.74, "r²SCAN-D4": 13.02, "B2GP-PLYP-D3(BJ)": 13.02}, "agreement": "They agree on its sign, and span 0.42 eV (3% of ωB97M-V's).", "of_which_eV": {"zero-point": -0.16, "spin–orbit": -0.04}, "dissociation_energy_of_Pt(OH)(hfac)⁺_into_these_in_ωB97M-V_eV": 3.78}, {"dissociative ionisation": "e⁻ + Pt(OH)(hfac) → Pt(OH) + hfac⁺ (rearranged) + 2 e⁻", "eV": {"ωB97M-V": 13.51, "PBE0-D3(BJ)": 13.64, "r²SCAN-D4": 13.78, "B2GP-PLYP-D3(BJ)": 13.71}, "agreement": "They agree on its sign, and span 0.27 eV (2% of ωB97M-V's).", "of_which_eV": {"zero-point": -0.13, "spin–orbit": -0.07}, "dissociation_energy_of_Pt(OH)(hfac)⁺_into_these_in_ωB97M-V_eV": 4.69}, {"dissociative attachment": "e⁻ + Pt(OH)(hfac) → Pt(OH)⁻ + hfac", "eV": {"ωB97M-V": 1.83, "PBE0-D3(BJ)": 1.85, "r²SCAN-D4": 1.96, "B2GP-PLYP-D3(BJ)": 1.84}, "agreement": "They agree on its sign, and span 0.13 eV (7% of ωB97M-V's).", "of_which_eV": {"zero-point": -0.16, "spin–orbit": 0.06}, "dissociation_energy_of_Pt(OH)(hfac)⁻_into_these_in_ωB97M-V_eV": 4.43}, {"dissociative attachment": "e⁻ + Pt(OH)(hfac) → Pt(OH) + hfac⁻", "eV": {"ωB97M-V": -0.47, "PBE0-D3(BJ)": -0.39, "r²SCAN-D4": -0.31, "B2GP-PLYP-D3(BJ)": -0.42}, "agreement": "They agree on its sign, and span 0.16 eV (34% of ωB97M-V's).", "of_which_eV": {"zero-point": -0.16, "spin–orbit": -0.07}, "dissociation_energy_of_Pt(OH)(hfac)⁻_into_these_in_ωB97M-V_eV": 2.12}, {"ion pair": "e⁻ + Pt(OH)(hfac) → Pt(OH)⁺ + hfac⁻ + e⁻", "eV": {"ωB97M-V": 8.6, "PBE0-D3(BJ)": 8.76, "r²SCAN-D4": 9.0, "B2GP-PLYP-D3(BJ)": 8.85}, "agreement": "They agree on its sign, and span 0.40 eV (5% of ωB97M-V's).", "of_which_eV": {"zero-point": -0.16, "spin–orbit": -0.04}}]}], "notes": ["In ωB97M-V the lowest dissociative ionisation here is e⁻ + Pt(OH)(hfac) → Pt(hfac)⁺ + OH + 2 e⁻, at 11.59 eV. It's the lowest in the other methods too.", "In ωB97M-V the lowest dissociative attachment here is e⁻ + Pt(OH)(hfac) → Pt(OH) + hfac⁻, at -0.47 eV. It's the lowest in the other methods too."]}, "structures": [{"species": "Pt(OH)(hfac)", "spin": "singlet", "in_ωB97X-D3(BJ)": {"parts": [{"part": "Pt", "count": 1, "Hirshfeld_charge_e": 0.42}, {"part": "OH", "count": 1, "distances_Å": {"Pt–O": 1.903}, "Hirshfeld_charge_e": -0.23}, {"part": "hfac", "count": 1, "distances_Å": {"Pt–O": [1.957, 2.03]}, "Hirshfeld_charge_e": -0.19}], "angles_degrees": {"O–Pt–O": [91, 104, 165]}, "zero_point_energy_eV": 2.242, "atoms_Å": "Pt 0.000 0.000 0.000; O -0.432 0.141 1.848; H -0.124 0.970 2.238; F 0.695 -0.293 -5.277; C 1.145 -0.745 -4.097; F 1.010 -2.077 -4.081; F 2.449 -0.449 -4.007; C 0.381 -0.122 -2.908; O 0.759 -0.562 -1.797; C -0.615 0.838 -3.153; C -1.330 1.429 -2.121; C -2.421 2.472 -2.448; F -2.142 3.634 -1.843; F -3.611 2.040 -2.012; F -2.515 2.700 -3.766; O -1.237 1.246 -0.865; H -0.837 1.123 -4.178"}}, {"species": "Pt(OH)(hfac)⁺", "spin": "doublet", "⟨S²⟩_in_ωB97M-V": 0.76, "spins_relaxed": ["doublet", "quartet"], "starts_relaxed": {"by the learned potential": 32, "by DFT": 4}, "in_ωB97X-D3(BJ)": {"parts": [{"part": "Pt", "count": 1, "Hirshfeld_charge_e": 0.77, "Hirshfeld_spin": 0.49}, {"part": "OH", "count": 1, "distances_Å": {"Pt–O": 1.845}, "Hirshfeld_charge_e": 0.05, "Hirshfeld_spin": 0.43}, {"part": "hfac", "count": 1, "distances_Å": {"Pt–O": [1.934, 1.943]}, "Hirshfeld_charge_e": 0.18, "Hirshfeld_spin": 0.08}], "angles_degrees": {"O–Pt–O": [94, 171]}, "zero_point_energy_eV": 2.244, "atoms_Å": "Pt 0.000 0.000 0.000; O -0.946 0.027 1.584; H -1.922 0.059 1.556; F -2.912 0.142 -4.326; C -2.962 0.120 -2.999; F -3.568 1.221 -2.558; F -3.639 -0.954 -2.597; C -1.529 0.063 -2.397; O -1.581 0.061 -1.112; C -0.414 0.023 -3.224; C 0.891 -0.025 -2.729; C 2.106 -0.059 -3.690; F 2.821 -1.153 -3.438; F 2.851 1.024 -3.471; F 1.706 -0.072 -4.959; O 1.237 -0.039 -1.498; H -0.566 0.030 -4.302"}}, {"species": "Pt(OH)(hfac)⁻", "spin": "doublet", "⟨S²⟩_in_ωB97M-V": 0.75, "spins_relaxed": ["doublet", "quartet"], "starts_relaxed": {"by the learned potential": 28, "by DFT": 4}, "in_ωB97X-D3(BJ)": {"parts": [{"part": "Pt", "count": 1, "Hirshfeld_charge_e": 0.04, "Hirshfeld_spin": 0.83}, {"part": "OH", "count": 1, "distances_Å": {"Pt–O": 1.969}, "Hirshfeld_charge_e": -0.39, "Hirshfeld_spin": 0.08}, {"part": "hfac", "count": 1, "distances_Å": {"Pt–O": [2.086, 2.356]}, "Hirshfeld_charge_e": -0.66, "Hirshfeld_spin": 0.09}], "angles_degrees": {"O–Pt–O": [83, 109, 167]}, "zero_point_energy_eV": 2.164, "atoms_Å": "Pt 0.000 0.000 0.000; O 0.042 -0.083 1.967; H 0.601 0.644 2.264; F -2.994 3.459 -3.320; C -2.693 3.179 -2.030; F -2.181 4.307 -1.498; F -3.859 2.931 -1.403; C -1.706 1.991 -1.857; O -1.451 1.730 -0.675; C -1.229 1.373 -3.035; C -0.334 0.294 -3.016; C 0.112 -0.293 -4.377; F -0.184 -1.604 -4.457; F 1.445 -0.172 -4.539; F -0.467 0.306 -5.442; O 0.195 -0.304 -2.054; H -1.572 1.745 -3.997"}}], "notes_on_the_results": {"doubts": ["The singlet of Pt(hfac)⁻ lies too close to its triplet to be sure of its spin.", "In ωB97M-V, Pt(OH)(hfac) at the anion's structure is a mixture of spins (⟨S²⟩ is 0.37, against 0.00 for a pure singlet), and no energy is corrected for that."]}, "run_times": ["ωB97X-D3(BJ) relaxations of a neutral species, with its vibrations, and its single points in four functionals and with spin–orbit coupling, and its ions at that structure, its Hartree–Fock orbitals and its dipole in small fields, in PySCF, 3 runs (14 to 17 atoms): 1,378 to 4,130 s each on 16 vCPUs (AMD EPYC).", "search over the ions' shapes, conformers and spins, with the learned potential OrbMol-v2, 4 runs (3 to 17 atoms): 15 to 116 s each on 4 vCPUs (AMD EPYC).", "ωB97X-D3(BJ) relaxations of a cation, with its vibrations, and its single points in four functionals and with spin–orbit coupling, in PySCF, 3 runs (14 to 17 atoms): 1,197 to 4,187 s each on 16 vCPUs (AMD EPYC, Intel Xeon).", "ωB97X-D3(BJ) relaxations of an anion, with its vibrations, and its single points in four functionals and with spin–orbit coupling, in PySCF, 3 runs (14 to 17 atoms): 806 to 5,451 s each on 16 vCPUs (AMD EPYC).", "ωB97X-D3(BJ) relaxations of a neutral species, with its vibrations, and its single points in four functionals and with spin–orbit coupling, and its ions at that structure, its Hartree–Fock orbitals and its dipole in small fields, in PySCF, 2 runs (2 to 3 atoms): 21 to 431 s each on 4 vCPUs (AMD EPYC).", "ωB97X-D3(BJ) relaxations of a cation, with its vibrations, and its single points in four functionals and with spin–orbit coupling, in PySCF, 2 runs (2 to 3 atoms): 16 to 233 s each on 4 vCPUs (AMD EPYC).", "ωB97X-D3(BJ) relaxations of an anion, with its vibrations, and its single points in four functionals and with spin–orbit coupling, in PySCF, 2 runs (2 to 3 atoms): 16 to 276 s each on 4 vCPUs (AMD EPYC).", "search over shapes, conformers and spins, with the learned potential OrbMol-v2 (3 atoms): 11 s on 4 vCPUs (AMD EPYC).", "a repeat of two charges' ωB97M-V single points, for the orbital between them, in PySCF (17 atoms): 913 s on 16 vCPUs (Intel Xeon)."]}